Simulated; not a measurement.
{"formula": "B6P", "space_group": "R-3m", "property": "sound speeds, the Debye temperature, and rough estimates of the thermal conductivity", "method": {"name": "Christoffel's equation for sound, starting from the crystal as relaxed in vdW-DF3-opt2", "program": "VASP 6.6.1", "run_in": "vdW-DF3-opt2", "by_quantity": ["Debye temperature, longitudinal speed of sound, transverse speed of sound: vdW-DF3-opt2, from the elastic constants"], "in_general": "The elastic constants, from strained cells in the ground state's own method, give the speeds and the Debye temperature. Cahill's model gives the conductivity of a glass, and Slack's formula a rough one for the crystal, with no scattering calculated and the anharmonicity guessed from Poisson's ratio. In our test on 51 measured crystals, with r²SCAN's elastic constants, Slack's was typically off by a factor of 2.6, either way. The ground state's own program gives the stresses. Our own scripts fit the elastic constants to them, and apply the published formulas."}, "structure": {"cell": {"a": 5.981, "c": 11.806}, "sites": [["B", "18h", 0.1045, 0.8955, 0.3823], ["B", "18h", 0.1554, 0.8446, 0.5284], ["P", "6c", 0, 0, 0.0953]], "relaxed_in": "vdW-DF3-opt2", "starting_structure": "a calculated one from the Materials Project"}, "values": {"longitudinal_sound_speed_of_a_polycrystal_in_km/s": 13.22, "shear_sound_speed_of_a_polycrystal_in_km/s": 8.54, "Debye_mean_of_the_sound_speeds_in_km/s": 9.37, "highest_sound_speed_in_any_direction_in_km/s": 13.54, "lowest_sound_speed_in_any_direction_in_km/s": 8.32, "acoustic_impedance_of_a_polycrystal_in_MRayl": 34.5, "Debye_temperature_from_the_elastic_constants_in_K": 1356, "least_lattice_thermal_conductivity_at_300_K_by_Cahill's_model_in_W/(m_K)": 1.8, "lattice_thermal_conductivity_at_300_K_by_Slack's_formula_in_W/(m_K)": 115.0}, "notes_on_the_results": {"notes": ["Sound, from the elastic constants by VASP's vdW-DF3-opt2: in a polycrystal 13.22 km/s lengthwise and 8.54 in shear, from a bulk modulus of 203 GPa, a shear modulus of 191 GPa and a density of 2.61 g/cm³. Its acoustic impedance is 34.5 MRayl.", "The three waves' speeds in km/s are 13.46, 8.78 and 8.45 along a; 12.45, 8.67 and 8.67 along c. Over all directions they range from 8.32 to 13.54.", "Debye temperature: 1356 K, from a mean speed of 9.37 km/s, which is over the single crystal's directions and weights the slowest waves most.", "Cahill's model gives 1.80 W/(m K) at 300 K for the conductivity that its lattice would have as a glass, which is roughly the least that it could have.", "Slack's formula gives 110 W/(m K) at 300 K, for 14 atoms in the primitive cell and a Grüneisen parameter of 1.09, which is only guessed from Poisson's ratio, 0.14. No scattering of phonons was calculated."]}, "run_times": {"this_calculation": ["The learned potential PET-OMat, finite-difference Hessian to precondition DFT's relaxation, 4 runs (14 atoms): 11 to 13 s each on 4 vCPUs (AMD EPYC), summing to 48 s.", "VASP, vdW-DF3-opt2 relaxation in a fixed cell for the elastic constants, 4 runs (14 atoms, 175 k-points, 3 steps): 1.7 to 2.8 min each on 16 vCPUs, summing to 8.4 min.", "Together these used 2.3 vCPU-hours."]}}